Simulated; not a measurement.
{"step": "Mo(N(CH3)2)(NH3)* → Mo(HN(CH3)2)(NH2)*", "face": "β-Mo₂N(001)", "about": "Part of a network of reactions for the thermal atomic layer deposition of Mo2N on itself. The slab was cut from the crystal at rev-vdW-DF2's lattice (a = 4.244, c = 7.987 Å), and is 10.3 Å thick, with its lowest 67% of atoms held and Mo and N outermost. In rev-vdW-DF2 it had the lowest surface energy of 12 endings with the film's own formula, of 8 low-index faces that aren't polar, each in its smallest cell. In rev-vdW-DF2's tests of this slab with Cl, CO and an adatom, a finer k-mesh than the energies' moved an energy of adsorption by up to 0.03 eV (1.3%), a wider cell (where the site was the same) by 0.01 eV (0.4%), and more held layers by 0.01 eV (0.6%), where the percentages are of those energies' mean size. In rev-vdW-DF2 3.5% of the bulk crystal's phonon modes are imaginary, down to 125i cm⁻¹, so it may distort, though this slab didn't. By that functional's static energies this ending would take up more N wherever the film is stable, so a lone fragment here binds to a face that would probably be partly covered. Vibrations are taken on a rigid slab, so by the reduced mass the stretch of a bond to one of its N, other than H's, can be a quarter or more too low. The film is taken to be this form of the crystal, though it may grow in another, or be amorphous.", "method": "Plane-wave PAW DFT in our DFT code. rev-vdW-DF2 made the structures and vibrations, from starts that learned potentials proposed, and r²SCAN+rVV10, optB88-vdW and RPBE are single points on those structures. optB88-vdW is close kin to rev-vdW-DF2, so their agreement shows little, and RPBE has no dispersion, so it binds large fragments too weakly. A star marks what is adsorbed. Each fragment is alone in its cell on a clean face, where a film that grows is crowded and rough. Energies are electronic, with no zero-point energy unless they say so. The slab is Mo72N36, with its lowest 72 atoms held, in a cell of 1.08 nm² by 27.5 Å, with a dipole correction. Its k-mesh is 2×2 shifted for structures and 3×3 shifted for energies, which are extrapolated from a Gaussian smearing of 0.2 eV. Each energy had a search for lower electronic states. rev-vdW-DF2's also tested for a magnet, and the other methods have spin only where it found one. Wavenumbers are with the slab held still, so by the reduced mass the stretch of a bond to one of its atoms is too low, by up to about half where that atom is much the lighter. Reactants and products are each at their lowest found, and apart, from runs that aren't among those timed here. Atoms count as bonded within 1.22 times the sum of their covalent radii plus 0.1 Å, and hollows of different stacking aren't told apart.", "search": "The learned potential PET-MAD began 36 scans and 80 guesses with the bonds half made, and refined the lowest, which it also tried at 24 other places. Another learned potential climbed from 32 copies of the lowest tops. DFT tried 3 of the lowest paths, and a lower one may exist. Moves between sites and conformers are taken to be faster than the step. One calculator jumped between all these structures, which is the likely cause of any warning on its trajectory's energy.", "known_errors": ["Against 15 barriers of small molecules on Ru, Rh, Ir and NiAl, derived from measurements (three are those of functionals that match molecular beams, one of them RPBE), the mean absolute error was 0.41 eV (46% of the mean size) in rev-vdW-DF2, 0.50 (55%) in r²SCAN+rVV10, 0.35 (39%) in optB88-vdW and 0.16 (18%) in RPBE. On average rev-vdW-DF2 put the 7 from the gas 0.56 eV (77%) too low, the 5 splittings on the surface 0.29 eV (31%) too low and the 3 recombinations 0.28 eV (22%) too high. In rev-vdW-DF2, 29 differences between them of over 0.2 eV (0.87 on average) were 58% off, and 86% had the right sign. So rev-vdW-DF2 missed our pass mark (0.2 eV and 25%, with differences under 50% off and 85% right in sign). RPBE met it. Trends between faces are barely tested. No measured case had a halogen, a precursor or a large ligand, or was on Mo or a silicide.", "In all 26 whole reactions that were checked against tabulated enthalpies (of metal halides, carbonyls and RuO₄), all four methods put the way from the gaseous precursor to the film too far uphill, by a mean 1.6 to 1.9 eV a molecule (47% to 57% of the mean size). Their spread doesn't show this error, and how it's shared among the steps is unknown.", "A random 162 steps were searched again on PET-MAD alone, about three times as hard and from another seed. In rev-vdW-DF2 its top was over 0.1 eV lower (about 14% of a typical barrier) in 24, and that much higher in 11. Only 10 of the lower ones were converged saddles that lead to the products, and those were at most 0.5 eV lower.", "As a test of the program alone, VASP made r²SCAN+rVV10 single points on the same structures for 1099 steps of smaller fragments without spin. Its barriers differed from our DFT code's by a mean 0.004 eV (0.6% of their mean size), and by at most 0.03."], "outcome": "The top is a saddle that was converged on DFT's forces, with a negative curvature along its mode. DFT relaxations from its two sides gave the structures before and after it. Those could stop at 0.05 eV/Å, so either may be a shelf and no true minimum.", "top_above_the_reactants_eV": {"rev-vdW-DF2": 1.48, "r²SCAN+rVV10": 1.51, "optB88-vdW": 1.51, "RPBE": 1.15, "range": "0.36 eV, 25% of their mean size (0.03 eV without RPBE)"}, "reaction_energy_eV": {"rev-vdW-DF2": -0.11, "r²SCAN+rVV10": -0.08, "optB88-vdW": -0.12, "RPBE": -0.32, "range": "0.24 eV, 152% of their mean size (0.04 eV without RPBE)", "signs": "agree"}, "rates": {"about": "By transition-state theory, at kT/h over the highest in free energy of the top and the two sides, with no tunnelling, diffusion or count of equivalent paths. Where two fragments meet, a constant is per site, and is to be multiplied by both coverages. The adsorbate's atoms vibrate harmonically on a rigid slab, with imaginary modes and those under 50 cm⁻¹ raised to that, which understates the entropy of what is loosely bound.", "°C": [200, 300, 400], "forward": {"rev-vdW-DF2_zero_point_change_to_the_top_eV": -0.18, "rev-vdW-DF2_prefactor_over_the_top_at_300_°C_per_s": "6.1e+13", "log10_rate_constant_per_s": {"rev-vdW-DF2": [-0.2, 2.3, 4.1], "r²SCAN+rVV10": [-0.5, 2.1, 3.9], "optB88-vdW": [-0.5, 2.1, 3.9], "RPBE": [3.4, 5.2, 6.6], "range": [3.9, 3.1, 2.7], "range_without_RPBE": [0.3, 0.2, 0.2]}}, "backward": {"rev-vdW-DF2_zero_point_change_to_the_top_eV": -0.21, "rev-vdW-DF2_prefactor_over_the_top_at_300_°C_per_s": "5.2e+13", "log10_rate_constant_per_s": {"rev-vdW-DF2": [-1.2, 1.5, 3.4], "r²SCAN+rVV10": [-1.1, 1.6, 3.5], "optB88-vdW": [-1.6, 1.2, 3.1], "RPBE": [0.2, 2.6, 4.4], "range": [1.8, 1.4, 1.3], "range_without_RPBE": [0.5, 0.4, 0.4]}}}, "in_rev-vdW-DF2": {"apart": {"Mo(N(CH3)2)(NH3)*": "Mo to 4 Mo; N to 1 Mo", "Mo(HN(CH3)2)(NH2)*": "Mo to 4 Mo; N to 1 Mo"}, "along_the_path": {"before": {"eV_against_the_top_on_the_structures_mesh": -0.9, "parting_N11–H13_Å": 1.03, "forming_N6–H13_Å": 3.37, "bonded": "Mo to 4 Mo"}, "top": {"eV_against_the_top_on_the_structures_mesh": 0.0, "parting_N11–H13_Å": 1.28, "forming_N6–H13_Å": 1.34, "bonded": "Mo to 4 Mo"}, "after": {"eV_against_the_top_on_the_structures_mesh": -1.49, "parting_N11–H13_Å": 2.9, "forming_N6–H13_Å": 1.03, "bonded": "Mo to 5 Mo and 1 N; N to 1 Mo"}}, "at_the_top": {"bonds_to_the_slab_Å": {"Mo1–Mo(s)": [2.44, 2.53, 2.8, 2.94]}, "own_bonds_Å": {"Mo1–N6": 2.21, "C2–N6": 1.46, "N6–C7": 1.46, "Mo1–N11": 2.17, "N6–H13": 1.34, "N11–H13": 1.28}, "bader_charge_e": 0.09, "bader_charges_e": {"Mo1": 0.61, "C2": 0.32, "N6": -1.09, "C7": 0.32, "N11": -1.19}, "work_function_eV": {"clean": 4.15, "with_it": 3.59}, "d_band_centre_of_the_bonded_atoms_when_clean_eV": -0.3, "largest_move_of_a_slab_atom_Å": 0.11, "wavenumbers_cm-1": "1331i 38 43 61 95 101 134 143 191 218 231 244 277 363 374 436 545 554 643 917 1028 1052 1113 1143 1207 1376 1402 1409 1419 1429 1431 1447 1586 1607 2843 2850 2884 2889 2956 2973 3382 3475", "structure_Å": "Mo1 0.00 0.00 1.40; C2 -1.19 -2.28 3.17; H3 -2.04 -1.59 3.01; H4 -1.33 -3.15 2.50; H5 -1.24 -2.65 4.22; N6 0.07 -1.59 2.92; C7 1.22 -2.45 3.16; H8 1.24 -2.80 4.21; H9 2.15 -1.89 2.97; H10 1.22 -3.34 2.50; N11 0.19 0.85 3.39; H12 -0.60 1.40 3.73; H13 0.16 -0.42 3.56; H14 1.06 1.35 3.61; Mo(s) -1.56 -1.86 -0.27; Mo(s) 1.43 1.05 -0.28; Mo(s) -1.65 1.04 -0.21; Mo(s) 1.32 -1.85 -0.24"}}, "run_times": ["a search for a fragment's poses with the learned potential PET-MAD (122 atoms): 1,166 s on 16 vCPUs (AMD EPYC).", "a search for a step's saddles with the learned potential PET-MAD (122 atoms): 2,571 s on 16 vCPUs (AMD EPYC).", "rev-vdW-DF2 search for a saddle and its ends in our DFT code, with the learned potential PET-MAD choosing the steps, 2 runs (122 atoms): 1,424 to 3,678 s each on 16 vCPUs (AMD EPYC, Intel Xeon).", "rev-vdW-DF2 relaxation of a slab in our DFT code (108 atoms): 56 s on 16 vCPUs (AMD EPYC).", "rev-vdW-DF2 single point on a slab in our DFT code, with a search for lower electronic states, 3 runs (108 to 122 atoms): 31 to 1,487 s each on 16 vCPUs (AMD EPYC, Intel Xeon).", "r²SCAN+rVV10 single point on a slab in our DFT code, with a search for lower electronic states, 2 runs (108 to 122 atoms): 227 to 260 s each on 16 vCPUs (AMD EPYC).", "optB88-vdW single point on a slab in our DFT code, with a search for lower electronic states, 2 runs (108 to 122 atoms): 95 to 252 s each on 16 vCPUs (Intel Xeon).", "RPBE single point on a slab in our DFT code, with a search for lower electronic states, 2 runs (108 to 122 atoms): 122 to 193 s each on 16 vCPUs (Intel Xeon).", "searches for saddles and their ends with a learned potential, and not DFT (122 atoms): 23 s on one shared H100.", "rev-vdW-DF2 force constants of an adsorbate by finite differences in our DFT code, 3 runs (122 atoms): 428 to 2,858 s each on 16 vCPUs (AMD EPYC, Intel Xeon)."]}